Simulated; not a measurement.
{"formula": "RbTlHfBr6", "space_group": "P-31c", "property": "relaxed structure and formation energy", "method": {"name": "r²SCAN+rVV10", "program": "our DFT code"}, "notes": ["A learned potential took the relaxation's first steps, and DFT finished it. No distortion of lower symmetry was looked for, except any that an order of spins or orbitals brings, so the crystal may be unstable against one.", "The values with spin–orbit coupling rest on a further run, with no atom moved. All the others leave it out. In our tests on six compounds, our DFT code and VASP differed by 0.01 eV per atom on average in the coupling's effect on the formation energy.", "The hull is built from a list of measured and predicted phases of these elements, in the same method. Most of those were relaxed by a learned potential and then loosely by DFT, which in a few left the potential's cell as it was.", "In our tests the cohesive energies of 22 transition metals missed by 0.4 eV per atom on average, and a compound carries its elements' errors in proportion.", "Without spin–orbit coupling, which lowers free atoms of Tl, Pb, Bi and Po, the cohesive energy is too high.", "The formation energy is relative to bcc Rb, hcp Tl, hcp Hf and solid Br₂.", "Our list of phases has no other structure of this formula, so none was compared.", "The gap of a halide in r²SCAN+rVV10 is typically 25 to 35% too narrow, by our tests.", "With spin–orbit coupling a gap in r²SCAN+rVV10 is usually too narrow, so it needn't be nearer the real one than the gap without."], "values": {"formation_energy_eV_per_atom": -1.536, "energy_above_hull_meV_per_atom": 76, "cohesive_energy_eV_per_atom": 3.62, "band_gap_eV": 3.6, "gap_is_direct": false, "least_direct_gap_eV": 3.62, "density_g_per_cm3": 4.64, "volume_Å3_per_atom": 37.69, "magnetic_order": "none", "formation_energy_with_spin_orbit_eV_per_atom": -1.514, "band_gap_with_spin_orbit_eV": 3.41, "least_direct_gap_with_spin_orbit_eV": 3.45, "dimensions_of_bonding": 3, "is_polar": false, "nearest_neighbours_Å": {"Hf–Br": 2.61, "Tl–Br": 3.29, "Rb–Br": 3.37}, "neighbours": {"Rb": "6 Br at 3.37 Å [RbBr₆ octahedron, angles 80 to 100°]", "Tl": "6 Br at 3.29 Å", "Hf": "6 Br at 2.61 Å [HfBr₆ octahedron]", "Br": "1 Hf at 2.61 Å, 1 Tl at 3.29 Å and 1 Rb at 3.37 Å"}, "lowest_mixture_of_other_formulas": [{"formula": "Rb2HfBr6", "space_group": "Fm-3m", "share_of_atoms": 0.5, "formation_energy_eV_per_atom": -1.863, "structure_is_by_analogy": true}, {"formula": "Tl2HfBr6", "space_group": "P2_1/c", "share_of_atoms": 0.5, "formation_energy_eV_per_atom": -1.362, "structure_is_from": "OQMD"}], "energy_above_that_mixture_meV_per_atom": 76}, "structure": {"cell": {"a": 7.946, "c": 12.409}, "sites": [["Rb", "2b", 0, 0, 0], ["Tl", "2c", "1/3", "2/3", 0.25], ["Hf", "2d", "2/3", "1/3", 0.25], ["Br", "12i", 0.0628, 0.4011, 0.6281]], "relaxed_in": "r²SCAN+rVV10", "before_relaxation": {"source": "a calculated one from the Alexandria database", "space_group": "P-31c", "cell": {"a": 7.995, "c": 13.643}, "sites": [["Rb", "2b", 0, 0, 0], ["Tl", "2c", "1/3", "2/3", 0.25], ["Hf", "2d", "2/3", "1/3", 0.25], ["Br", "12i", 0.0639, 0.4011, 0.6378]]}}, "notes_on_the_results": {"notes": ["Through its 6 Br, Tl shares edges with 3 Hf. Through its 6 Br, Hf shares edges with 3 Tl. That count leaves out Rb.", "No moments survive from a start with parallel spins.", "The band gap is indirect, from a point near k = (0.4, −0.2, 0.23) to Γ. The least direct gap lies at a point near k = (0.37, −0.19, 0.15). Here k is in the reciprocal axes of the conventional cell."], "on_the_method": {"known_error": "On compounds with a large volume per atom in our tests, it missed measured formation enthalpies by 0.06 eV per atom and volumes by 1.7% on average. Its competing phases and elements may have used any of our builds. Put on one zero, their energies agreed within 0.13 meV per atom in nine of ten, but about one magnetic run in fifty ended in another state."}}, "run_times": {"relaxation_and_ground_state": ["The learned potential PET-MAD, first guess at the structure, which DFT may not use (18 atoms): 13 s on 4 vCPUs (AMD EPYC).", "Our DFT code, r²SCAN+rVV10 single point, 2 runs (18 atoms): 14 s (12 k-points) and 56 s (18 k-points, spin-polarised) on 4 vCPUs (Intel Xeon).", "Our DFT code, r²SCAN+rVV10 relaxation, 2 runs (18 atoms): 5 s (75 k-points, 2 steps) and 17 s (18 k-points, 6 steps) on 16 vCPUs.", "Our DFT code, r²SCAN+rVV10 single point with band energies, 3 runs (18 atoms, 18 k-points): from 10 s (bands at 26 k-points) to 17 s (bands at 33 k-points) on 16 vCPUs (Intel Xeon), summing to 40 s.", "Our DFT code, r²SCAN+rVV10+SOC single point with band energies, 2 runs (18 atoms, 12 k-points): 28 s (with a search for the band edges over many further k-points) and 30 s (bands at 12 k-points) on 16 vCPUs (Intel Xeon).", "Together these used 38 vCPU-minutes."]}}